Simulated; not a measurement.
{"formula": "LaIr2Ge2", "space_group": "I4/mmm", "property": "orbital make-up of the electronic states", "method": {"name": "r²SCAN, with Löwdin's projections of the states", "program": "our DFT code", "known_error": "In our tests on 61 crystals, our DFT code and VASP agreed within 0.05 eV on a centre and 1 point on a share nine times in ten, but another choice of orbitals often changes a share by 10 to 60% of itself, and typically moves a centre by 0.1 eV, or by 0.3 for an early metal's d and 0.7 for a metal's p."}, "notes": ["Our DFT code projects the states on free atoms' orbitals, made orthogonal by Löwdin's method, and our own script averages over energy, so counts and shares are approximate.", "A shell's centre is the mean energy of the middle 80% of its filled states, over all its element's atoms, and its marks are the means around their 10% and 90% points. Its count includes its share of the bonds, so a formally empty shell has one too.", "Energies are from the Fermi level, and states are counted down to −12 eV, or −17 for La 5d, Ge 4s and Ge 4p. A shell may have gaps between its marks, so its centre is a mean and needn't be a level. Weight in a distant band can pull a mark far out, and the centre too.", "Densities of states are of both spins, and are converged to about 5%, except beside narrow peaks and in dips. Those at the Fermi level are averaged over about 0.1 eV, so beside a steep edge they take in its tail.", "The rest of the states lies in shells that aren't named, such as most elements' outer s, or in no orbital, as between the atoms. Most metals' empty p shells aren't projected on, so their neighbours' counts and shares take in part of that weight.", "The d shell of La is wide enough to take in part of the neighbours' states, so its weight in the filled states and at the Fermi level can be too high.", "The f shell of La is empty in the free atom, so its count is mixed in from other states, and its weight in the filled states and at the Fermi level depends much on the projection.", "These states are calculated without spin–orbit coupling, which would split Ir 5d."], "caution": "The crystal's structure or ground state is in some doubt; see the notes after the results.", "values": {"filled_shells": {"La 5d": {"electrons_per_atom": 2.2, "centre_eV": -3.08, "lower_mark_eV": -8.6, "upper_mark_eV": -0.4}, "La 4f": {"electrons_per_atom": 0.2, "centre_eV": -2.2, "lower_mark_eV": -5.7, "upper_mark_eV": -0.2}, "Ir 5d": {"electrons_per_atom": 8.0, "centre_eV": -3.4, "lower_mark_eV": -5.8, "upper_mark_eV": -1.6}, "Ge 4s": {"electrons_per_atom": 1.3, "centre_eV": -9.83, "lower_mark_eV": -11.1, "upper_mark_eV": -4.4}, "Ge 4p": {"electrons_per_atom": 2.7, "centre_eV": -4.26, "lower_mark_eV": -6.8, "upper_mark_eV": -1.4}}, "states_at_the_fermi_level_per_eV_per_atom": 0.31, "mean_states_per_eV_per_atom_in_ranges_from_the_fermi_level": {"−1.5 to 0 eV": 0.42, "−0.3 to 0 eV": 0.32, "0 to 0.3 eV": 0.35, "0 to 1.5 eV": 0.56}, "shares_at_the_fermi_level_percent": {"Ir 5d": 32, "La 5d": 29, "Ge 4p": 19, "La 4f": 6, "Ge 4s": 4, "the rest": 10}, "states_at_the_fermi_level_per_eV_per_atom_of_its_element": {"La 5d": 0.45, "La 4f": 0.089, "Ir 5d": 0.25, "Ge 4s": 0.027, "Ge 4p": 0.15}}, "structure": {"cell": {"a": 4.197, "c": 10.633}, "sites": [["La", "2a", 0, 0, 0], ["Ir", "4d", 0, 0.5, 0.25], ["Ge", "4e", 0, 0, 0.3729]], "relaxed_in": "r²SCAN", "starting_structure": "a calculated one from the Alexandria database"}, "ground_state": {"method": "r²SCAN", "program": "our DFT code", "energy_above_hull_meV_per_atom": 10, "magnetic_order": "none"}, "notes_on_the_results": {"notes": ["Within 1.5 eV of the Fermi level the density of states, per eV and atom and averaged over about 0.1 eV, is highest (1.16) at +0.90 eV. It stays above half of that from +0.53 to +1.13 eV. Within 1.5 eV of the Fermi level it is lowest (0.29) at −0.80 eV.", "The remaining notes are on the crystal's structure and ground state.", "The crystal lies 10 meV per atom above another structure of this formula, one from the Materials Project in space group P4/nmm."]}, "run_times": {"this_property": ["Our DFT code, r²SCAN single point with density of states (5 atoms, 9×9×9 k-mesh, 17×17×17 k-mesh for the density of states): 32 s on 4 vCPUs (AMD EPYC)."]}}